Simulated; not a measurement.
{"formula": "SrCa3Te4", "space_group": "Cmmm", "property": "point defect", "of": {"defect": "Mn on Ca's site", "site": ["Ca", "2b", 0.5, 0, 0]}, "method": {"name": "HSE06 supercell at one k-point, with the atoms held where r²SCAN+rVV10 left them after a search in PBEsol, and corrected for its size", "program": "VASP 6.6.1, with our DFT code for the band gap and the permittivities, and pydefect 0.10.1 for the correction", "known_error": "Twelve levels of V to Ni in five semiconductors, none an oxide or halide, lay 0.2 eV too near the valence band on average and up to 0.75."}, "notes": ["Where Mn has a partly filled d or f shell, its levels are less sure, since its structures and spins come from semilocal functionals, and a hybrid too can misplace such a shell.", "Only the nearest neighbours are listed, so longer bonds may be left out.", "The remaining notes are on the crystal's structure and ground state.", "The gap in r²SCAN+rVV10 is typically 20 to 30% too narrow, by our tests.", "With spin–orbit coupling a gap in r²SCAN+rVV10 is usually too narrow, so it needn't be nearer the real one than the gap without."], "structure": {"cell": {"a": 9.095, "b": 12.858, "c": 4.545}, "sites": [["Sr", "2a", 0, 0, 0], ["Ca", "2b", 0.5, 0, 0], ["Ca", "4f", 0.25, 0.25, 0.5], ["Te", "4h", 0.2586, 0, 0.5], ["Te", "4i", 0, 0.2543, 0]], "relaxed_in": "r²SCAN+rVV10", "starting_structure": "a calculated one from the Alexandria database"}, "values": {"host_band_gap_eV": 2.31, "stable_charges": [0], "transition_levels": []}, "ground_state": {"method": "r²SCAN+rVV10", "program": "our DFT code", "energy_above_hull_meV_per_atom": 9, "magnetic_order": "none"}, "notes_on_the_results": {"notes": ["Charges from +3 to −1 were calculated, in a supercell of 48 atoms whose images lie 12.0 Å apart. There, at one mean-value k-point, away from Γ, VASP relaxed 28 defect structures with PBEsol, and then, with r²SCAN+rVV10, the best at each charge that the defect held. A relaxation stops, often at its first step in the second functional, once it is predicted to gain under 4 meV more in the first or 8 meV in the second, and that gain is counted. One that runs out of steps may have up to 50 meV left. The size correction (after Kumagai and Oba) uses a static permittivity of 11.2. Of two sites it is on the one that is lowest at a charge of +3, by 0.06 eV in PBEsol. Its other charges were started only there, and on another site its levels may differ.", "VASP then ran HSE06 on five of the defect's structures and on the perfect cell, with the atoms held. Those are the states that were stable in r²SCAN or might become so, with any other spin that lay lowest in PBEsol but that neither of the two could hold, and the hybrid hasn't tested any other charge. The valence-band top is the perfect cell's highest level, moved by r²SCAN's step from its k-point to the true top, and the gap of 2.3 eV is HSE06's by our DFT code. These values leave out spin–orbit coupling, which narrows the ground state's gap by 0.27 eV.", "The defect is neutral at every Fermi level, with no level found in the gap. No positive state was found to be stable in the gap (though the crossing (+1/0) lies only 0.15 eV inside the valence band). No negative state was found to be stable in the gap.", "Counting from the valence-band top, the study from r²SCAN+rVV10's energies, in the same gap, has (+1/0) at 0.05 eV.", "At a charge of 0, with five unpaired electrons and 98% of the atoms' spin on one Mn, it has 6 Te at 3.01 to 3.06 Å, where Ca had 6 Te at 3.16 Å.", "In HSE06 some of the charge is in a band at a charge of +3 and −1, so those are left out."]}, "run_times": {"this_property": ["Our DFT code, r²SCAN single point, 2 runs (8 atoms): 9 s (32 k-points) and 18 s (128 k-points) on 4 vCPUs (AMD EPYC).", "Our DFT code, r²SCAN single point with band energies, 2 runs (8 atoms, 32 k-points): 10 s (bands at 15 k-points) and 16 s (bands at 63 k-points) on 4 vCPUs (AMD EPYC).", "Our DFT code, HSE06 single point with band energies (8 atoms, 45 k-points, bands at 1 k-point): 47 s on 16 vCPUs (Intel Xeon).", "Our DFT code, r²SCAN single point with band energies (8 atoms, 105 k-points, bands at 4 k-points): 10 s on 4 vCPUs (Intel Xeon).", "Our DFT code, r²SCAN DFPT Γ-point phonons, permittivity and Born charges with their ground state (8 atoms, 54 k-points, further k-points of its own for the field's response): 1.9 min on 16 vCPUs (Intel Xeon).", "pydefect, finite-size charge corrections, 34 runs: 1 to 3 s each on 4 vCPUs, summing to 74 s.", "Its runs, timed or not, include those on the perfect crystal, and the semilocal search for the defect's structures."]}}